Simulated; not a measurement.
{"formula": "Sc4GaTe", "space_group": "Pnma", "property": "Bader charges", "method": {"name": "r²SCAN, with Bader's analysis of the density", "program": "our DFT code", "known_error": "In our tests on over 100 crystals, our DFT code's and VASP's mean charges of an element differed by 0.01 e in the median, and by about 0.3 e at most, in perchlorates, where our DFT code's match a calculation with all the electrons."}, "notes": ["Sites are numbered by element in the order of the structure's list, and are given only where an element's atoms differ by 0.05 e or more.", "A Bader charge is not an oxidation state: in a salt it's usually smaller, and in an alloy it also counts how the atoms share the space.", "Our own script averages the atoms' charges, and gives any maximum of the density on a bond between two like atoms of a non-metal or metalloid to those atoms.", "Electrons between the atoms, as in an electride, count as an atom's unless the density has a maximum there.", "The values leave out spin–orbit coupling."], "structure": {"cell": {"a": 7.632, "b": 4.033, "c": 17.376}, "sites": [["Sc", "4c", 0.0091, 0.25, 0.0646], ["Sc", "4c", 0.3557, 0.25, 0.9473], ["Sc", "4c", 0.3695, 0.25, 0.149], ["Sc", "4c", 0.4472, 0.25, 0.709], ["Ga", "4c", 0.2403, 0.25, 0.5539], ["Te", "4c", 0.2463, 0.25, 0.311]], "relaxed_in": "r²SCAN", "starting_structure": "a calculated one from the Alexandria database"}, "values": {"mean_charges_e": {"Sc": 1.18, "Ga": -2.83, "Te": -1.89}, "charges_of_unlike_sites_e": {"Sc1": 1.08, "Sc2": 1.32, "Sc3": 1.19, "Sc4": 1.13}, "mean_basin_volumes_Å3": {"Sc": 14.9, "Ga": 35.3, "Te": 38.8}}, "ground_state": {"method": "r²SCAN", "program": "our DFT code", "energy_above_hull_meV_per_atom": 16, "magnetic_order": "ferrimagnetic", "kind_of_order_is_decided_in_this_method": false}, "notes_on_the_results": {"notes": ["The remaining notes are on the crystal's structure and ground state.", "The magnetic order is undecided, since the lowest states are too close to rank with confidence. Its opposed Sc moments are equal, as in an antiferromagnet, and it counts as ferrimagnetic only because the cell that was calculated lacks the symmetry that relates their sites in the structure that is given. DFT often gives a metal weak moments that the real one lacks, so this one's may not be real."]}, "run_times": {"this_property": ["Our DFT code, r²SCAN single point with Bader charges (48 atoms, 108 k-points, spin-polarised): 39 min on 16 vCPUs (AMD EPYC)."]}}